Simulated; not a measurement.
{"material": "Cu(001) on SiO₂(0001) (quartz structure)", "family": "metal films on oxides and halides", "design": {"metal": "Cu(001)", "substrate": "SiO2(0001)"}, "interface": "Cu(001) on SiO₂(0001) (quartz structure)", "metal_structure": "fcc", "model": "A clean film on a clean face, at 0 K. It is strained to a common cell with at least six of its atoms to a layer, and never to a smaller one or a multiple of that, even where the two lattices match, so it usually meets the face at many different sites. The work of adhesion is the work to part them, or twice the metal's surface energy if that is less. The contact angle follows from it by the Young–Dupré equation.", "method": "r²SCAN+rVV10 with PAW at 450 eV, in the DFT code. The learned potential PET-MAD searched for the face's reconstruction and the film's placing, and DFT relaxed the lowest that it found, with the ceramic's lower half held and the film's outer layers rigid. There is no dipole correction. Each material's crystal and surface energy, and an insulator's band edges, were calculated once beforehand, and aren't among this design's timed runs.", "check_against_measurements": {"summary": "The work of adhesion was compared with published wetting, mostly read at second hand (Harding 1970, Ogino 1973, Li 1992, Gladkikh 2015, and others). Nearly all is of liquid drops, whose works were divided by 0.78, the median ratio of the liquids' measured tensions to the calculated surface energies. On 46 pairs, changes were 0.73 J/m² off, against 0.84 for predicting none, but changes of substrate alone were no better than predicting none, and Fe, Co and Ni on silica came out about 1 J/m² too low. So the least change is supported only for a change of metal. A single contact angle, fitted to all pairs, does better, at 0.60. Pairs that reacted in the laboratory were left out, though some are allowed here, such as Ti on MgO. The angle was not scored, and the height and the barrier are unchecked. Three pairs that were found later, on Y₂O₃ and BaTiO₃, were missed by 0.4 to 0.6 J/m², and leave those figures nearly as they are. Only 16 of the listed crystals were compared, so the rest are unchecked, as are films of Sb, Bi and compounds.", "properties": {"work of adhesion": {"bar": "missed, with an error in a change of 0.73 J/m² where at most 0.45 was allowed, and 73% of signs right where 80% were needed", "least_change_taken_as_resolved": "0.8 J/m²"}}, "failed": {"a work of adhesion's change between two substrates": "an error in a change of 0.68 J/m², against a bar of 0.45 and 0.60 for predicting no change"}}, "work_of_adhesion_J_per_m2": 0.33, "work_to_part_J_per_m2": 0.33, "work_to_part_before_sides_relax_J_per_m2": 0.33, "work_to_part_by_PET_MAD_J_per_m2": 0.19, "given_back_as_sides_relax_J_per_m2": {"film": 0.0, "ceramic": 0.0}, "contact_angle_degrees": 147, "metal_surface_energy_J_per_m2": 2.02, "ceramic_surface_energy_mean_of_both_faces_J_per_m2": 0.79, "first_layer_above_highest_ceramic_atom_angstrom": 2.91, "first_layer_to_nearest_ceramic_atom": {"Cu–O": {"least_angstrom": 2.91, "mean_angstrom": 3.13, "film_atoms": 10, "film_atoms_near_the_least": 8, "near_means_within_angstrom": 0.35}, "Cu–Si": {"least_angstrom": 3.69, "mean_angstrom": 3.83, "film_atoms": 10, "film_atoms_near_the_least": 10, "near_means_within_angstrom": 0.35}}, "in_the_top_angstrom_of_a_cell_of_the_bare_face": "3 O and 2 Si", "area_angstrom2": 61.7, "film_principal_strains": [0.0056, -0.0324], "angle_as_laid_between_film_shortest_in_plane_bond_and_face_shortest_repeat_degrees": 0.0, "k_mesh": [5, 2, 1], "electron_barrier_with_HSE06_edges_eV": 2.25, "ceramic_HSE06_gap_on_its_mesh_eV": 7.9, "barrier_range_over_the_middle_atoms_eV": 0.13, "barrier_definition": "The bulk's HSE06 conduction edge, lined up on the electrostatic potential at the slab's middle atoms, less the slab's r²SCAN+rVV10 Fermi level. The range is the span of those atoms' line-ups. That span is between single sites of a thin, relaxed slab, and isn't the mean's error. In 173 test designs the innermost atoms alone moved the mean by at most about 0.25 eV.", "bulk_HSE06_and_r2SCAN_edges_seconds_on_16_CPUs": 21, "structure_relaxed_by_PET_MAD": {"cell_angstrom": [[-2.436, 4.22, 0.0], [-9.746, -8.44, 0.0], [0.0, 0.0, 32.854]], "elements": ["O", "O", "O", "Si", "Si", "Si", "O", "O", "O", "O", "O", "O", "Si", "Si", "Si", "O", "O", "O", "O", "O", "O", "Si", "Si", "Si", "O", "O", "O", "O", "O", "O", "Si", "Si", "Si", "O", "O", "O", "O", "O", "O", "Si", "Si", "Si", "O", "O", "O", "O", "O", "O", "Si", "Si", "Si", "O", "O", "O", "O", "O", "O", "Si", "Si", "Si", "O", "O", "O", "O", "O", "O", "Si", "Si", "Si", "O", "O", "O", "O", "O", "O", "Si", "Si", "Si", "O", "O", "O", "Cu", "Cu", "Cu", "Cu", "Cu", "Cu", "Cu", "Cu", "Cu", "Cu", "Cu", "Cu", "Cu", "Cu", "Cu", "Cu", "Cu", "Cu", "Cu", "Cu", "Cu", "Cu", "Cu", "Cu", "Cu", "Cu", "Cu", "Cu", "Cu", "Cu", "Cu", "Cu", "Cu", "Cu", "Cu", "Cu", "Cu", "Cu", "Cu", "Cu"], "positions_angstrom": [[-7.899, -6.153, 5.584], [-3.026, 2.287, 5.584], [-5.462, -1.933, 5.584], [-8.488, -4.767, 6.124], [-1.179, -0.547, 6.124], [-6.052, -0.547, 6.124], [-9.962, -7.763, 5.731], [-5.089, 0.677, 5.731], [-7.525, -3.543, 5.731], [-9.951, -4.5, 5.5], [-2.642, -0.28, 5.5], [-7.515, -0.28, 5.5], [-10.864, -3.343, 6.151], [-3.554, 0.877, 6.151], [-5.991, -3.343, 6.151], [-8.633, -4.883, 7.738], [-1.324, -0.663, 7.738], [-6.196, -0.663, 7.738], [-10.732, -3.395, 7.778], [-3.422, 0.825, 7.778], [-5.859, -3.395, 7.778], [-9.812, -4.351, 8.711], [-2.503, -0.132, 8.711], [-7.375, -0.132, 8.711], [-10.775, -5.514, 9.27], [-3.466, -1.294, 9.27], [-8.338, -1.294, 9.27], [-9.106, -3.663, 9.984], [-1.797, 0.557, 9.984], [-4.233, -3.663, 9.984], [-8.447, -2.298, 10.525], [-1.138, 1.922, 10.525], [-3.574, -2.298, 10.525], [-9.405, -6.737, 11.128], [-4.532, 1.703, 11.128], [-6.968, -2.517, 11.128], [-6.96, -5.953, 11.708], [-2.087, 2.487, 11.708], [-4.524, -1.733, 11.708], [-8.44, -6.179, 12.306], [-3.567, 2.261, 12.306], [-6.004, -1.959, 12.306], [-8.941, -4.78, 12.946], [-1.632, -0.565, 12.957], [-6.494, -0.558, 12.953], [-8.428, -7.289, 13.497], [-3.558, 1.147, 13.493], [-5.988, -3.071, 13.495], [-9.928, -4.23, 14.093], [-2.622, -0.01, 14.099], [-5.047, -4.227, 14.097], [-10.785, -5.471, 14.674], [-3.479, -1.248, 14.69], [-8.334, -1.256, 14.67], [-9.133, -3.631, 15.375], [-1.837, 0.597, 15.384], [-4.267, -3.622, 15.389], [-8.6, -2.221, 15.914], [-1.301, 2.007, 15.921], [-3.741, -2.211, 15.936], [-9.769, -6.764, 16.884], [-4.906, 1.69, 16.912], [-7.329, -2.548, 16.887], [-7.206, -5.687, 16.914], [-2.339, 2.761, 16.929], [-4.781, -1.464, 16.946], [-9.646, -6.836, 18.492], [-4.783, 1.614, 18.52], [-7.218, -2.637, 18.496], [-1.349, 1.83, 19.181], [-3.791, -2.366, 19.219], [-8.676, -2.417, 19.172], [-11.494, -4.041, 18.955], [-4.217, 0.181, 18.974], [-6.615, -4.058, 18.942], [-2.314, 2.954, 18.526], [-4.774, -1.265, 18.543], [-7.19, -5.499, 18.511], [-3.806, 2.765, 19.098], [-6.27, -1.472, 19.093], [-8.686, -5.672, 19.064], [-3.781, 3.146, 21.932], [-6.015, 1.905, 21.9], [-8.187, 0.609, 21.965], [-10.378, -0.64, 21.967], [-12.568, -1.891, 21.958], [-4.986, 5.262, 21.971], [-7.18, 4.046, 21.97], [-6.909, -1.464, 21.946], [-9.119, -2.73, 21.921], [-11.331, -3.992, 21.945], [-2.077, 2.747, 23.729], [-4.274, 1.488, 23.727], [-6.461, 0.223, 23.726], [-8.65, -1.061, 23.727], [-10.845, -2.318, 23.725], [-3.29, 4.849, 23.727], [-5.485, 3.582, 23.723], [-7.674, 2.328, 23.727], [-9.872, 1.059, 23.727], [-12.067, -0.199, 23.725], [-3.779, 3.17, 25.574], [-5.972, 1.904, 25.574], [-8.165, 0.638, 25.574], [-10.358, -0.628, 25.574], [-12.55, -1.894, 25.574], [-4.997, 5.28, 25.574], [-7.19, 4.014, 25.574], [-6.946, -1.472, 25.574], [-9.139, -2.738, 25.574], [-11.332, -4.004, 25.574], [-2.074, 2.748, 27.354], [-4.266, 1.482, 27.354], [-6.459, 0.216, 27.354], [-8.652, -1.05, 27.354], [-10.845, -2.316, 27.354], [-3.292, 4.858, 27.354], [-5.485, 3.592, 27.354], [-7.677, 2.326, 27.354], [-9.87, 1.06, 27.354], [-12.063, -0.206, 27.354]]}, "structure_relaxed_by_DFT": {"cell_angstrom": [[-2.436, 4.22, 0.0], [-9.746, -8.44, 0.0], [0.0, 0.0, 32.854]], "elements": ["O", "O", "O", "Si", "Si", "Si", "O", "O", "O", "O", "O", "O", "Si", "Si", "Si", "O", "O", "O", "O", "O", "O", "Si", "Si", "Si", "O", "O", "O", "O", "O", "O", "Si", "Si", "Si", "O", "O", "O", "O", "O", "O", "Si", "Si", "Si", "O", "O", "O", "O", "O", "O", "Si", "Si", "Si", "O", "O", "O", "O", "O", "O", "Si", "Si", "Si", "O", "O", "O", "O", "O", "O", "Si", "Si", "Si", "O", "O", "O", "O", "O", "O", "Si", "Si", "Si", "O", "O", "O", "Cu", "Cu", "Cu", "Cu", "Cu", "Cu", "Cu", "Cu", "Cu", "Cu", "Cu", "Cu", "Cu", "Cu", "Cu", "Cu", "Cu", "Cu", "Cu", "Cu", "Cu", "Cu", "Cu", "Cu", "Cu", "Cu", "Cu", "Cu", "Cu", "Cu", "Cu", "Cu", "Cu", "Cu", "Cu", "Cu", "Cu", "Cu", "Cu", "Cu"], "positions_angstrom": [[-7.899, -6.153, 5.584], [-3.026, 2.287, 5.584], [-5.462, -1.933, 5.584], [-8.488, -4.767, 6.124], [-1.179, -0.547, 6.124], [-6.052, -0.547, 6.124], [-9.962, -7.763, 5.731], [-5.089, 0.677, 5.731], [-7.525, -3.543, 5.731], [-9.951, -4.5, 5.5], [-2.642, -0.28, 5.5], [-7.515, -0.28, 5.5], [-10.864, -3.343, 6.151], [-3.554, 0.877, 6.151], [-5.991, -3.343, 6.151], [-8.633, -4.883, 7.738], [-1.324, -0.663, 7.738], [-6.196, -0.663, 7.738], [-10.732, -3.395, 7.778], [-3.422, 0.825, 7.778], [-5.859, -3.395, 7.778], [-9.812, -4.351, 8.711], [-2.503, -0.132, 8.711], [-7.375, -0.132, 8.711], [-10.775, -5.514, 9.27], [-3.466, -1.294, 9.27], [-8.338, -1.294, 9.27], [-9.106, -3.663, 9.984], [-1.797, 0.557, 9.984], [-4.233, -3.663, 9.984], [-8.447, -2.298, 10.525], [-1.138, 1.922, 10.525], [-3.574, -2.298, 10.525], [-9.405, -6.737, 11.128], [-4.532, 1.703, 11.128], [-6.968, -2.517, 11.128], [-6.96, -5.953, 11.708], [-2.087, 2.487, 11.708], [-4.524, -1.733, 11.708], [-8.44, -6.179, 12.306], [-3.567, 2.261, 12.306], [-6.004, -1.959, 12.306], [-8.937, -4.772, 12.924], [-1.628, -0.554, 12.929], [-6.494, -0.55, 12.927], [-8.438, -7.303, 13.473], [-3.566, 1.134, 13.471], [-5.999, -3.084, 13.472], [-9.938, -4.244, 14.082], [-2.63, -0.025, 14.086], [-5.06, -4.242, 14.084], [-10.789, -5.508, 14.606], [-3.479, -1.288, 14.615], [-8.343, -1.292, 14.601], [-9.15, -3.642, 15.353], [-1.846, 0.582, 15.358], [-4.28, -3.638, 15.36], [-8.603, -2.225, 15.886], [-1.3, 1.999, 15.891], [-3.736, -2.221, 15.901], [-9.752, -6.762, 16.816], [-4.884, 1.682, 16.834], [-7.313, -2.543, 16.816], [-7.207, -5.666, 16.848], [-2.338, 2.776, 16.86], [-4.776, -1.446, 16.87], [-9.637, -6.836, 18.439], [-4.77, 1.609, 18.458], [-7.206, -2.625, 18.44], [-1.356, 1.808, 19.086], [-3.798, -2.402, 19.107], [-8.676, -2.426, 19.077], [-11.468, -4.04, 18.866], [-4.175, 0.18, 18.88], [-6.592, -4.048, 18.857], [-2.312, 2.956, 18.473], [-4.76, -1.264, 18.482], [-7.185, -5.49, 18.461], [-3.814, 2.784, 19.008], [-6.266, -1.444, 19.001], [-8.691, -5.653, 18.984], [-3.779, 3.157, 22.012], [-5.994, 1.905, 22.007], [-8.18, 0.621, 22.021], [-10.37, -0.637, 22.031], [-12.561, -1.893, 22.029], [-4.994, 5.269, 22.024], [-7.186, 4.03, 22.034], [-6.928, -1.468, 22.02], [-9.129, -2.735, 22.008], [-11.333, -3.998, 22.02], [-2.077, 2.745, 23.789], [-4.268, 1.483, 23.79], [-6.463, 0.217, 23.79], [-8.652, -1.057, 23.788], [-10.846, -2.318, 23.79], [-3.294, 4.852, 23.789], [-5.486, 3.586, 23.788], [-7.679, 2.324, 23.789], [-9.872, 1.057, 23.788], [-12.067, -0.204, 23.79], [-3.781, 3.167, 25.62], [-5.974, 1.901, 25.62], [-8.167, 0.635, 25.62], [-10.359, -0.631, 25.62], [-12.552, -1.897, 25.62], [-4.999, 5.277, 25.62], [-7.192, 4.011, 25.62], [-6.948, -1.475, 25.62], [-9.141, -2.741, 25.62], [-11.334, -4.007, 25.62], [-2.076, 2.745, 27.401], [-4.268, 1.479, 27.401], [-6.461, 0.213, 27.401], [-8.654, -1.053, 27.401], [-10.847, -2.319, 27.401], [-3.294, 4.855, 27.401], [-5.486, 3.589, 27.401], [-7.679, 2.323, 27.401], [-9.872, 1.057, 27.401], [-12.065, -0.209, 27.401]]}, "run_times": ["search of a film's placings with PET-MAD (121 atoms): 119 s on 16 vCPUs (AMD EPYC).", "r²SCAN+rVV10 relaxation of a slab, 5 runs (40 to 121 atoms): 45 to 258 s each on 16 vCPUs (AMD EPYC, Intel Xeon).", "r²SCAN+rVV10 levels of a slab (121 atoms): 68 s on 16 vCPUs (AMD EPYC)."]}